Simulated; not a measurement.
{"formula": "CsNaMnS3", "space_group": "Cmcm", "property": "Bader charges", "method": {"name": "r²SCAN+rVV10, with Bader's analysis of the density", "program": "our DFT code", "known_error": "In our tests on over 100 crystals, our DFT code's and VASP's mean charges of an element differed by 0.01 e in the median, and by about 0.3 e at most, in perchlorates, where our DFT code's match a calculation with all the electrons."}, "notes": ["A Bader charge is not an oxidation state: in a salt it's usually smaller, and in an alloy it also counts how the atoms share the space.", "Our own script averages the atoms' charges, and gives any maximum of the density on a bond between two like atoms of a non-metal or metalloid to those atoms.", "Electrons between the atoms, as in an electride, count as an atom's unless the density has a maximum there.", "The remaining notes are on the crystal's structure and ground state.", "Without a U, r²SCAN+rVV10 can turn an insulating sulfide or selenide with moments into a metal, as r²SCAN did GaV₄S₈ in our tests, though most such metals had no gap in HSE06 either.", "r²SCAN+rVV10 can give a metal moments that are too large, or that the real one lacks, and can choose the wrong order."], "caution": "The crystal's structure or ground state is in some doubt; see the notes after the results.", "structure": {"cell": {"a": 7.06, "b": 12.743, "c": 6.668}, "sites": [["Cs", "4c", 0, 0.2431, 0.25], ["Na", "4c", 0, 0.9214, 0.25], ["Mn", "4c", 0, 0.5423, 0.25], ["S", "4c", 0, 0.7125, 0.25], ["S", "8e", 0.2836, 0, 0]], "relaxed_in": "r²SCAN+rVV10", "starting_structure": "a calculated one from the Alexandria database"}, "values": {"mean_charges_e": {"Cs": 0.8, "Na": 0.85, "Mn": 1.3, "S": -0.98}, "mean_basin_volumes_Å3": {"Cs": 36.5, "Na": 9.4, "Mn": 10.2, "S": 31.3}}, "ground_state": {"method": "r²SCAN+rVV10", "program": "our DFT code", "energy_above_hull_meV_per_atom": 81, "magnetic_order": "ferromagnetic", "kind_of_order_is_decided_in_this_method": false}, "notes_on_the_results": {"notes": ["The remaining notes are on the crystal's structure and ground state.", "The magnetic order is undecided, since the lowest states are too close to rank with confidence.", "The gap depends on the order: in r²SCAN+rVV10 and on the same k-points, another state, with opposed spins and no net moment, has a gap of 0.34 eV."]}, "run_times": {"this_property": ["Our DFT code, r²SCAN+rVV10 single point with Bader charges (12 atoms, 300 k-points, spin-polarised): 54 s on 16 vCPUs (Intel Xeon)."]}}